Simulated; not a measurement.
{"material": "amorphous Zr₈₂Y₁₈ oxide", "family": "amorphous high-κ oxides", "design": {"base": "Zr", "second": "Y", "second_percent": 18, "third": null, "third_percent": 0, "fourth": null, "fourth_percent": 0, "nitrogen": 0}, "nominal_atomic_percent": {"O": 65.64, "Y": 6.19, "Zr": 28.18}, "method": "The learned potential PET-MAD-S 1.6 cooled 6 melts of about 99 atoms (starting temperature 3700 to 4100 K) at 81 to 250 K/ps, with its pressure corrected to DFT's, to 45% of their starting temperature, and then to 300 K in a few ps. r²SCAN+rVV10 then relaxed each glass's atoms and volume at 0 K. Springs kept the hot anions from pairing. So fast a quench leaves more disorder than a real glass has, and the composition may really crystallise or unmix. VASP then calculated the cells in r²SCAN+rVV10 at one k-point, without spin. A cell counts as relaxed if no force is over 0.15 eV/Å. A learned potential proposes how the ions follow a strain or a field, and directions in which it slides are pinned. That can leave one cell's modulus a fifth too high. The moduli are Voigt's averages, an upper bound. Neighbours are counted within 1.32 times the cation's usual distance to its three nearest anions, and their means are over the cations. The mean bond length averages each kind of bond's median. The formation energy is from the elements' crystals and molecules, whose runs had their own cutoff and k-meshes, with no correction. The electrons' responses are plain r²SCAN's. The spectrum is of independent electrons on a finer mesh, with the empty bands raised by HSE06's shift. Tauc's line is fitted where α is 30,000 to 200,000 per cm, and no gap is given where it ends well below the cells' lowest transitions. The index is at 633 nm, from ε∞ in a finite field, with that spectrum's dispersion.", "check_against_measurements": {"summary": "Against measurements on dense films and bulk glasses of oxides and oxynitrides, this method's mean error, and its root-mean-square error in a change, were: density 1% low and 5% (45 cases); Young's modulus 18% low and 21% (29 cases); index 1% high and 3% (34 cases); dielectric constant κ 3% low and 37% (76 cases); Tauc gap 13% low and 23% (31 cases, and 1 with no value). Over amorphous materials of all sorts, they were 1% high and 2% for 50 bond lengths, and 1% high and 13% for 53 coordination numbers. No formation energy or thermal conductivity was compared.", "properties": {"density": {"bar": "met", "least_change_taken_as_resolved": "12%"}, "Young's modulus": {"bar": "missed, with an error in a change of 21% (23% among films), against a bar of 11% and 64% for predicting no change", "least_change_taken_as_resolved": "26%"}, "refractive index": {"bar": "missed, with an error in a change of 4.1% among films, against a bar of 3.5% and 19% for predicting no change", "least_change_taken_as_resolved": "7%"}, "dielectric constant κ": {"bar": "missed, with an error in a change of 37% (45% among films), against a bar of 15% and 90% for predicting no change", "least_change_taken_as_resolved": "57%"}, "Tauc gap": {"bar": "missed, with an error in a change of 23%, against a bar of 9% and 39% for predicting no change", "least_change_taken_as_resolved": "26%"}, "mean bond length": {"bar": "missed, with an error in a change of 2.7% among films, against a bar of 2% and 22% for predicting no change", "least_change_taken_as_resolved": "4%"}, "mean coordination number": {"bar": "missed, with an error in a change of 13% (15% among films), against a bar of 10% and 69% for predicting no change", "least_change_taken_as_resolved": "17%"}}}, "known_limit": "In the comparison with measurements, five of nine films with much La or Zr had a calculated κ of 1.6 to 1.8 times the measured one, though two of LaLuO₃ had a third too little. So a rise in κ that comes from adding either may not be real.", "density_g_per_cm3": {"mean": 5.462, "standard_error": 0.047, "cells": 6}, "youngs_modulus_gpa": {"mean": 134.893, "standard_error": 7.162, "cells": 6}, "refractive_index": {"mean": 2.157, "standard_error": 0.014, "cells": 4}, "static_dielectric_constant": {"mean": 24.134, "standard_error": 1.377, "cells": 4}, "tauc_gap_ev": {"mean": 5.145, "standard_error": 0.032, "cells": 4}, "mean_coordination": {"mean": 6.564, "standard_error": 0.049, "cells": 6}, "mean_bond_length_angstrom": {"mean": 2.162, "standard_error": 0.003, "cells": 6}, "formation_energy_ev_per_atom": {"mean": -3.712, "standard_error": 0.004, "cells": 6}, "reuss_lower_bound_on_youngs_modulus_gpa": 114.659, "neighbours": {"O": {"Y": {"number": 0.662, "median_distance_angstrom": 2.328}, "Zr": {"number": 2.772, "median_distance_angstrom": 2.123}}, "Y": {"O": {"number": 7.167, "median_distance_angstrom": 2.328}}, "Zr": {"O": {"number": 6.435, "median_distance_angstrom": 2.123}}}, "spectrum": {"note": "Near and below the gap it includes the defect states that so fast a quench leaves.", "photon_energy_ev": [4.1, 4.6, 5.1, 5.6, 6.1, 6.6, 7.1, 7.6, 8.1], "epsilon_2": [0.0, 0.0, 0.023, 0.389, 1.519, 3.302, 4.989, 5.69, 5.92]}, "notes_on_the_results": {"remarks": ["2 of the 6 melts showed Bragg peaks at first, and ended amorphous only when cooled again, faster.", "HSE06's highest filled and lowest empty levels at Γ, which may be a defect's, lie 4.88, 5.00, 5.27, 5.08 eV apart in the cells. It puts the six levels on each side of the gap 1.12 eV further apart, on average, than r²SCAN does.", "Tauc's line is fitted to the cells' mean r²SCAN spectrum of independent electrons, raised by that much, where α is 30,000 to 200,000 cm⁻¹. α first reaches 10,000 cm⁻¹ at 5.30 eV and 100,000 cm⁻¹ at 5.90 eV.", "The cells' own indices are 2.128, 2.190, 2.169, 2.141, and those cells' mean density is 5.457 g/cm³."]}, "run_times": ["melt and quench on the learned potential PET-MAD-S 1.6 (with VASP's single points, to correct its pressure), 6 runs (99 atoms): 3,879 to 8,011 s each on 4 vCPUs (AMD EPYC, Intel Xeon).", "r²SCAN+rVV10 relaxation in VASP, 6 runs (99 atoms): 312 to 1,012 s each on 16 vCPUs (AMD EPYC, Intel Xeon).", "r²SCAN response to a field in VASP, 4 runs (99 atoms): 750 to 2,543 s each on 16 vCPUs (AMD EPYC).", "r²SCAN+rVV10 force constants in VASP, 4 runs (99 atoms): 632 to 868 s each on 16 vCPUs (AMD EPYC).", "r²SCAN+rVV10 elastic constants in VASP, 6 runs (99 atoms): 657 to 1,642 s each on 16 vCPUs (AMD EPYC, Intel Xeon).", "HSE06 levels in VASP, 4 runs (99 atoms): 285 to 394 s each on 16 vCPUs (AMD EPYC, Intel Xeon).", "r²SCAN optical spectrum in VASP, 4 runs (99 atoms): 704 to 2,344 s each on 16 vCPUs (AMD EPYC, Intel Xeon)."]}